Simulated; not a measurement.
{"title": "Dissociative adsorption, on bare Ir(111): B₂H₆ dissociates at its B–H bond", "sort": "dissociative adsorption", "process": "Steps of this sort occur in chemical vapour and atomic layer deposition. These molecules and this surface are one of many combinations that were calculated for comparison, and need not be a working process.", "equation": "B₂H₆ → H* + B₂H₅*", "notation": "A star marks what is bound to the surface.", "surface": "bare Ir(111)", "molecules": ["B₂H₆, diborane"], "series": [{"series": "on several surfaces: B₂H₆ dissociates at its B–H bond", "what_changes": "the surface", "here": "bare Ir(111)"}], "method": {"slab": "The slab was cut from the bulk crystal, with 4 atomic layers. The lowest 2 are held at the bulk's places. The cell has r²SCAN+rVV10's own lattice constants. For this record DFT relaxed all but the 32 held atoms of the slab's 64 (Ir₆₄), in a periodic cell of 10.84 by 10.84 Å at 120° (1.02 nm²) that is 25 Å high.", "dft": "Plane-wave PAW DFT in our DFT code, with a cutoff of 570 eV (around which the plane waves fade out), a 3×3 mesh of k-points shifted from Γ by 0.5 and 0.5 of a step, Gaussian smearing of 0.2 eV and a dipole correction. Each gas is one molecule in a box, at the same cutoff. Structures were converged on r²SCAN+rVV10's own forces, to 0.03 eV/Å unless a doubt says otherwise, by our optimiser, in which a learned potential only chooses the next point. Each energy is then a single point with a search for lower electronic states, magnetic ones included. The values in rev-vdW-DF2 and RPBE are such single points on r²SCAN+rVV10's structures, and not those methods' own minima or saddles. RPBE has no dispersion term, so can put a state that dispersion binds, as it does a large adsorbed molecule, far too high.", "search": "Paths were searched with the potential PET-MAD (PET-MAD-S 1.6, learned from r²SCAN without spin), with D3(BJ) added. From 2 choices of reacting atoms it relaxed 160 poses with the bonds half made, tried to climb from 29 of them to saddles, and drove the bonds from 20 other starts, and found 20 paths, repeats included. The choices were of these sorts: over one Ir atom; with the molecule's B brought to an Ir atom bonded to nine Ir, and its H to an Ir atom bonded to nine Ir. A second learned potential made 90 further searches for saddles and relaxed 200 poses of the adsorbed gas. One of the lowest paths was then tried in DFT. A lower path, or another reaction altogether, may exist. Any barrier between the gas and the path's start wasn't searched for in DFT.", "zero_point_terms": "They are harmonic, from the vibrations of 10 atoms at and around the reacting bonds, with all the others held. Each is for r²SCAN+rVV10's own states, and needn't suit a method whose value is between others."}, "known_errors": ["This sort of step missed our check against measurements. Against 10 barriers from the gas to the dissociation of H₂, CH₄ and NH₃ on elemental metals, derived from experiments, r²SCAN+rVV10 was off by 0.34 eV on average (55% of their mean size), and too low in 9. Of 24 differences over 0.3 eV between those cases, r²SCAN+rVV10 had the right sign in 24, and was off by 0.26 eV (35%) on average. Most of the references are for a rigid face, where ours relaxes. That of H₂ on Ru is on the way in from the gas, where ours is a later saddle. No precursor was checked.", "In 97 random steps of this kind, searched with one potential, a second search with twice the tries found a path more than 0.1 eV lower, or one with no barrier, in 16, where barriers averaged 0.9 eV. Three slower ones hadn't ended, and neither search can find a mechanism that wasn't among its routes.", "On our structures, mostly of non-metals, VASP's single points repeated 133 of r²SCAN+rVV10's barriers to 0.008 eV on average (1% of their mean size), and 159 reaction energies to 0.012 eV (1%). A finer k-mesh moved such values by under 0.01 eV on average (under 1%), and by 0.17 eV at most.", "Energies are electronic ones, extrapolated to no smearing, with no zero-point, thermal or entropy terms and no spin–orbit coupling. They hold for this slab and coverage, and the slab's size wasn't varied for this case."], "doubts": ["Some of these results are doubtful; see the notes after them."], "reacting_bonds": {"site_and_mechanism": "with the molecule's B brought to an Ir atom bonded to nine Ir, and its H to an Ir atom bonded to nine Ir (as the search began, since a pair that it drew together doesn't meet on the path)", "bonds_to_break": ["B65–H66"], "pairs_that_the_search_drew_together": ["B65–Ir52", "H66–Ir51"]}, "outcome": "No barrier was found along this path. DFT followed it downhill to the reacted state. It starts 0.21 eV below the reactants apart, with the gas's nearest atom 3.2 Å from one of the surface's.", "values": [{"quantity": "barrier from the path's start to its end", "definition": "No saddle was found, in r²SCAN+rVV10. The other methods didn't test that.", "eV": {"r²SCAN+rVV10": 0.0}}, {"quantity": "reaction energy, with further reactions", "definition": "The energy of the path's end less that of the reactants apart. It's negative where the step releases energy. The product is the minimum in which this path ends, and may not be the lowest. It isn't that of the equation as written, since other bonds have changed too (in the path's end, Ir53–B65, Ir53–B69, Ir53–H71, Ir54–H71, Ir56–B69, Ir56–H72 and Ir58–H71 formed, and B65–H71, B69–H71 and B69–H72 parted).", "eV": {"r²SCAN+rVV10": -3.24, "rev-vdW-DF2": -2.66, "RPBE": -1.64}, "agreement": "The slab's 2 methods with dispersion agree on the sign, and span 0.58 eV, or 18% of r²SCAN+rVV10's value. RPBE, without dispersion, has the same sign as r²SCAN+rVV10.", "zero_point_term_to_add_eV": {"r²SCAN+rVV10": -0.27}}], "states": {"about": "All of these are r²SCAN+rVV10's, unless a key names another method. An atom's number is its place in the cell, and a bonded neighbour is any atom within about 1.3 times the sum of the covalent radii, which at a saddle can be a mere contact. Energies count from the surface before the step, with any arriving gas far away. Stiff vibrations are the harmonic ones above 1300 cm⁻¹, of the atoms around the reacting bonds alone. Where a molecule has no bound empty level, its LUMO is a state of its box. A d band's centre is taken from 10 eV below the Fermi level to 5 eV above. The dipole is the whole cell's, and is positive where its positive end is on top.", "in_order": [{"state": "the surface before the step", "is": "a minimum", "bonded_neighbours_Å": {"Ir51": "9 Ir at 2.68 to 2.71", "Ir52": "9 Ir at 2.68 to 2.71"}, "bader_charges_e": {"Ir51": -0.07, "Ir52": -0.07}, "work_function_eV": 5.63, "d_band_centres_from_the_fermi_level_eV": {"Ir51": -2.39, "Ir52": -2.39}, "dipole_e_Å": 0.01}, {"state": "the arriving gas", "is": "a molecule of B₂H₆", "lengths_Å": {"B65–H66": 1.19}, "stiff_vibrations_per_cm": [1714, 1883, 2027, 2184, 2599, 2615, 2690, 2706], "bonded_neighbours_Å": {"B65": "H68 1.19, H66 1.19, H71 1.31, H67 1.31, B69 1.75", "H66": "B65 1.19"}, "bader_charges_e": {"B65": 1.89, "H66": -0.61}, "homo_lumo_gap_eV": {"r²SCAN+rVV10": 6.54}}, {"state": "the path's start", "is": "no minimum, but the point from which DFT's free relaxation began, as the potential's search placed it", "energy_eV": -0.21, "lengths_Å": {"B65–H66": 1.19, "B65–Ir52": 4.02, "H66–Ir51": 3.3}}, {"state": "the path's end", "is": "a minimum", "energy_eV": -3.24, "lengths_Å": {"B65–H66": 2.77, "B65–Ir52": 2.12, "H66–Ir51": 3.28}, "stiff_vibrations_per_cm": [1643, 1948, 2182, 2529, 2566], "bonded_neighbours_Å": {"Ir51": "9 Ir at 2.66 to 2.74", "Ir52": "H66 1.81, B65 2.12, 9 Ir at 2.69 to 2.78", "B65": "H68 1.20, H67 1.33, B69 1.84, Ir52 2.12, Ir53 2.14", "H66": "Ir52 1.81, Ir63 1.89, Ir64 1.97"}, "bader_charges_e": {"Ir51": -0.06, "Ir52": -0.15, "B65": 1.17, "H66": -0.14, "sum over the atoms from the gas": 0.17}, "work_function_eV": 5.28, "dipole_e_Å": 0.2, "other_bonds_since_the_reactants": "Ir52–H66, Ir53–B65, Ir53–B69, Ir53–H71, Ir54–H71, Ir56–B69, Ir56–H72, Ir58–H71 and 2 more formed, and B65–H71, B69–H71 and B69–H72 parted"}]}, "structures": {"about": "Positions in Å of the reacting groups and the atoms that hold them, with the vacuum along +z. The slab is periodic in its plane, so two bonded atoms may be printed a cell apart. The minima and saddles are r²SCAN+rVV10's.", "the path's start": "Ir51 2.71 1.56 12.57; Ir52 1.36 3.91 12.57; Ir53 2.71 6.26 12.57; Ir54 1.36 8.61 12.57; Ir56 4.07 3.91 12.57; Ir58 4.07 8.61 12.57; Ir63 0.00 1.56 12.57; Ir64 -1.35 3.91 12.57; B65 2.05 3.53 16.51; H66 2.04 2.83 15.55; H67 2.56 2.85 17.51; H68 1.06 4.08 16.88; B69 3.54 3.72 17.41; H70 3.54 4.41 18.38; H71 3.02 4.40 16.40; H72 4.52 3.17 17.03", "the path's end": "Ir51 2.72 1.55 12.56; Ir52 1.35 3.92 12.68; Ir53 2.72 6.23 12.73; Ir54 1.33 8.64 12.58; Ir56 4.11 3.89 12.76; Ir58 4.09 8.64 12.59; Ir63 0.00 1.54 12.58; Ir64 -1.40 3.92 12.58; B65 1.73 5.20 14.32; H66 0.05 3.11 13.64; H67 2.60 4.68 15.17; H68 0.91 5.65 15.09; B69 3.56 5.20 14.39; H70 4.30 5.63 15.22; H71 2.75 7.82 13.62; H72 4.29 3.43 14.27"}, "notes_on_the_results": {"doubts": ["By the path's end, Ir53–B65, Ir53–B69, Ir53–H71, Ir54–H71, Ir56–B69, Ir56–H72 and Ir58–H71 formed, and B65–H71, B69–H71 and B69–H72 parted too. The equation doesn't show that, and the energies include it."]}, "run_times": ["search for the step's paths with the learned potential PET-MAD and D3(BJ) (72 atoms): 1,650 s on 16 vCPUs (AMD EPYC).", "first guesses at the step's saddles with the learned potential PET-MAD and D3(BJ) (72 atoms): 490 s on 16 vCPUs (AMD EPYC).", "searches for saddles and their ends with a learned potential, and not DFT, 2 runs (72 atoms): 7 to 24 s each on one shared H100.", "relaxations with a learned potential, and not DFT, 2 runs (72 atoms): 36 to 53 s each on one shared H100.", "checks of the proposed structures with the learned potential PET-MAD and D3(BJ), 2 runs (72 atoms): 18 to 57 s each on 8 vCPUs (AMD EPYC, Intel Xeon).", "r²SCAN+rVV10 relaxation in our DFT code, with the learned potential PET-MAD choosing the steps, 2 runs (64 to 72 atoms): 95 to 733 s each on 16 vCPUs (AMD EPYC, Intel Xeon).", "r²SCAN+rVV10 single point in our DFT code, with a search for lower electronic states, 4 runs (64 to 72 atoms): 545 to 1,246 s each on 16 vCPUs (AMD EPYC, Intel Xeon, Intel Xeon 6975P-C).", "r²SCAN+rVV10 relaxation of a molecule in our DFT code, with the learned potential PET-MAD choosing the steps (8 atoms): 206 s on 8 vCPUs (Intel Xeon).", "r²SCAN+rVV10 single point of a molecule in our DFT code, with a search for lower electronic states (8 atoms): 66 s on 8 vCPUs (Intel Xeon).", "r²SCAN+rVV10 search for saddles and their ends in our DFT code, with the learned potential PET-MAD choosing the steps (72 atoms): 2,994 s on 16 vCPUs (AMD EPYC 9755).", "search for the lowest product with the learned potential PET-MAD and D3(BJ) (72 atoms): 228 s on 16 vCPUs (AMD EPYC).", "rev-vdW-DF2 single point of a molecule in our DFT code, with a search for lower electronic states (8 atoms): 70 s on 8 vCPUs (Intel Xeon).", "RPBE single point of a molecule in our DFT code, with a search for lower electronic states (8 atoms): 44 s on 8 vCPUs (Intel Xeon).", "rev-vdW-DF2 single point in our DFT code, with a search for lower electronic states, 2 runs (64 to 72 atoms): 251 to 1,125 s each on 16 vCPUs (AMD EPYC, Intel Xeon).", "RPBE single point in our DFT code, with a search for lower electronic states, 2 runs (64 to 72 atoms): 260 to 440 s each on 16 vCPUs (AMD EPYC).", "r²SCAN+rVV10 force constants by finite differences in our DFT code, 2 runs (64 to 72 atoms): 601 to 2,474 s each on 16 vCPUs (AMD EPYC).", "r²SCAN+rVV10 force constants by finite differences in our DFT code (8 atoms): 265 s on 8 vCPUs (Intel Xeon)."]}